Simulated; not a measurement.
{"formula": "Ti3CuC", "space_group": "Cmcm", "property": "relaxed structure and formation energy", "method": {"name": "r²SCAN", "program": "dft", "known_error": "On alloys and other crystals with few anions or none in our tests, it missed measured formation enthalpies by 0.05 eV per atom and volumes by 1.5% on average. Its competing phases and elements may have used any of our builds. Put on one zero, their energies agreed within 0.13 meV per atom in nine of ten, but about one magnetic run in fifty ended in another state."}, "notes": ["A learned potential took the relaxation's first steps, and DFT finished it. No distortion of lower symmetry was looked for, except any that an order of spins or orbitals brings, so the crystal may be unstable against one.", "The hull is built from a list of measured and predicted phases of these elements, in the same method. Most of those were relaxed by a learned potential and then loosely by DFT, which in a few left the potential's cell as it was.", "In our tests the cohesive energies of 22 transition metals missed by 0.4 eV per atom on average, and a compound carries its elements' errors in proportion.", "The states at the Fermi level are averaged over about 0.1 eV.", "A label such as Ti1 counts that element's sites, in the structure's order.", "The formation energy is relative to ω-Ti (lower in r²SCAN than its usual form), fcc Cu and graphite.", "Our list of phases has no other structure of this formula, so none was compared."], "values": {"formation_energy_eV_per_atom": -0.499, "energy_above_hull_meV_per_atom": 16, "cohesive_energy_eV_per_atom": 5.61, "band_gap_eV": 0.0, "states_at_fermi_level_per_eV_per_atom": 0.57, "unenhanced_sommerfeld_coefficient_mJ_per_K2_per_mol_of_atoms": 1.34, "density_g_per_cm3": 5.38, "volume_Å3_per_atom": 13.54, "magnetic_order": "none", "dimensions_of_bonding": 3, "is_polar": false, "nearest_neighbours_Å": {"Ti–C": 2.1, "Ti–Cu": 2.59}, "neighbours": {"Ti1": "2 C at 2.15 Å (150° apart), 3 Cu (2 at 2.59 and 1 at 3.21 Å) and 10 Ti (4 at 2.95, 4 at 3.06 and 2 at 3.09 Å)", "Ti2": "2 C at 2.10 Å (95° apart), 3 Cu (2 at 2.59 and 1 at 2.83 Å) and 10 Ti at 2.85 to 3.25 Å", "Cu": "9 Ti (6 at 2.59, 2 at 2.83 and 1 at 3.21 Å) and 2 Cu at 3.09 Å", "C": "6 Ti (4 at 2.10 and 2 at 2.15 Å) [CTi₆ octahedron, angles 85 to 95°]"}, "lowest_mixture_of_other_formulas": [{"formula": "Ti3C2", "space_group": "Fddd", "share_of_atoms": 0.5, "formation_energy_eV_per_atom": -0.903, "structure_is_from": "Alexandria"}, {"formula": "Ti2Cu", "space_group": "I4/mmm", "share_of_atoms": 0.3, "formation_energy_eV_per_atom": -0.117, "structure_is_from": "the Materials Project"}, {"formula": "TiCu", "space_group": "P4/nmm", "share_of_atoms": 0.2, "formation_energy_eV_per_atom": -0.143, "structure_is_from": "the Materials Project"}], "energy_above_that_mixture_meV_per_atom": 16}, "structure": {"cell": {"a": 3.086, "b": 10.588, "c": 8.284}, "sites": [["Ti", "4c", 0, 0.053, 0.25], ["Ti", "8f", 0, 0.3721, 0.0541], ["Cu", "4c", 0, 0.7495, 0.25], ["C", "4a", 0, 0, 0]], "relaxed_in": "r²SCAN", "before_relaxation": {"source": "a calculated one from the Alexandria database", "space_group": "Cmcm", "cell": {"a": 3.094, "b": 10.651, "c": 8.323}, "sites": [["Ti", "4c", 0, 0.0511, 0.25], ["Ti", "8f", 0, 0.3724, 0.0526], ["Cu", "4c", 0, 0.7488, 0.25], ["C", "4a", 0, 0, 0]]}}, "notes_on_the_results": {"notes": ["No lower state came from starting with parallel or opposed spins."]}, "run_times": {"relaxation_and_ground_state": ["The learned potential PET-MAD, first guess at the structure, which DFT may not use (10 atoms): 11 s on 4 vCPUs (AMD EPYC).", "r²SCAN single point, 8 runs (10 atoms): from 6 s (288 k-points, light settings) to 39 s (288 k-points, spin-polarised, light settings) on 4 vCPUs (AMD EPYC), summing to 3.0 min.", "r²SCAN single point, 3 runs (spin-polarised, light settings): from 9 s (10 atoms, 288 k-points) to 24 s (20 atoms, 144 k-points) on 16 vCPUs (AMD EPYC), summing to 51 s.", "r²SCAN relaxation (10 atoms, 288 k-points, 6 steps): 11 s on 16 vCPUs (AMD EPYC).", "r²SCAN single point with band energies (10 atoms, 432 k-points, bands at 286 k-points): 12 s on 16 vCPUs (AMD EPYC).", "Together these used 32 vCPU-minutes."]}}